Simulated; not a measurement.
{"formula": "La3CuZn2", "space_group": "Cmmm", "property": "Bader charges", "method": {"name": "r²SCAN, with Bader's analysis of the density", "program": "our DFT code", "known_error": "In our tests on over 100 crystals, our DFT code's and VASP's mean charges of an element differed by 0.01 e in the median, and by about 0.3 e at most, in perchlorates, where our DFT code's match a calculation with all the electrons."}, "notes": ["A Bader charge is not an oxidation state: in a salt it's usually smaller, and in an alloy it also counts how the atoms share the space.", "Our own script averages the atoms' charges, and gives any maximum of the density on a bond between two like atoms of a non-metal or metalloid to those atoms.", "Electrons between the atoms, as in an electride, count as an atom's unless the density has a maximum there."], "structure": {"cell": {"a": 5.262, "b": 15.736, "c": 3.716}, "sites": [["La", "2a", 0, 0, 0], ["La", "4i", 0, 0.3402, 0], ["Cu", "2c", 0.5, 0, 0.5], ["Zn", "4j", 0, 0.1756, 0.5]], "relaxed_in": "r²SCAN", "starting_structure": "a calculated one from the Alexandria database"}, "values": {"mean_charges_e": {"La": 1.15, "Cu": -1.28, "Zn": -1.08}, "mean_basin_volumes_Å3": {"La": 25.1, "Cu": 25.7, "Zn": 26.4}}, "ground_state": {"method": "r²SCAN", "program": "our DFT code", "energy_above_hull_meV_per_atom": 19, "magnetic_order": "none"}, "run_times": {"this_property": ["Our DFT code, r²SCAN single point with Bader charges (6 atoms, 560 k-points): 28 s on 4 vCPUs (Intel Xeon)."]}}